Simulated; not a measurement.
{"formula": "GaTe", "space_group": "C2/m", "property": "phonon spectrum", "method": {"name": "harmonic phonons by finite displacements in r²SCAN+rVV10", "program": "The DFT code for the forces and phonopy 4.13 for the interpolation, with our own scripts for the force constants and sums", "known_error": "In our tests of r²SCAN on insulators without moments, the highest optical frequency at Γ, without any longitudinal shift, was typically 1.3% from the measured one (91 crystals) and the entropy at 298 K 1.2% (62), with nine in ten within about 6 and 4%, but one soft polar mode was 30% too low."}, "notes": ["The force constants are from frozen waves at 6 distinct wavevectors, on a superlattice that is at least 8 Å across. One 10.5 Å across wasn't run, since it might have passed our limits on one calculation's memory, time or number of runs.", "The LO–TO splitting is from Born charges and ε∞ found by perturbation theory with r²SCAN.", "The sums over the modes are given whether or not the crystal survives to each temperature, and leave out anharmonicity and thermal expansion.", "An instability between the calculated wavevectors could be missed, as could a weak one to a uniform strain.", "The Debye temperature is that of a Debye spectrum with the same mean frequency, and can lie far from the usual one, which rests on the sound waves.", "The dispersion's lines are in the reciprocal axes of the conventional cell, and run from Γ up to the wave that doubles the primitive cell. A point with * is interpolated, which is least sure for the lowest branches, and can make a real mode imaginary. At ζ = 0 the longitudinal modes have their shift for that direction. On a superlattice under 10 Å across, a low mode with * can be off by half or more, as one was in our test of HfVGe.", "Wavevectors q are in the reciprocal axes of the conventional cell.", "The values leave out spin–orbit coupling.", "The remaining notes are on the crystal's structure and ground state.", "The gap in r²SCAN+rVV10 is typically 20 to 30% too narrow, by our tests."], "caution": "Some of these results are doubtful; see the notes after them.", "structure": {"cell": {"a": 17.595, "b": 4.084, "c": 10.543, "beta": 105.3}, "sites": [["Ga", "4i", 0.0629, 0, 0.0824], ["Ga", "4i", 0.2604, 0, 0.6986], ["Ga", "4i", 0.3623, 0, 0.583], ["Te", "4i", 0.0409, 0, 0.3253], ["Te", "4i", 0.3395, 0, 0.3249], ["Te", "4i", 0.345, 0, 0.9482]], "relaxed_in": "r²SCAN+rVV10", "starting_structure": "a measured one from the Crystallography Open Database"}, "values": {"has_imaginary_modes": false, "highest_frequency_cm-1": 285, "optical_frequencies_at_gamma_cm-1": [41, 42, 42, 52, 53, 58, 65, 67, 70, 77, 92, 93, 110, 116, 116, 143, 154, 161, 165, 167, 170, 172, 176, 177, 179, 197, 206, 210, 213, 216, 269, 277, 285], "frequencies_at_zone_boundary_cm-1": {"q = (0, 0, 1/2)": [11, 20, 26, 32, 42, 44, 55, 58, 61, 65, 66, 70, 72, 90, 91, 109, 110, 121, 149, 156, 159, 165, 167, 170, 172, 176, 177, 185, 202, 208, 210, 212, 217, 269, 279, 283], "q = (1, 0, 0)": [18, 26, 30, 36, 45, 48, 55, 56, 59, 64, 64, 68, 72, 88, 89, 109, 110, 121, 148, 154, 159, 163, 166, 168, 172, 178, 178, 184, 205, 207, 208, 213, 213, 269, 278, 283], "q = (1, 0, 1/2)": [19, 24, 29, 47, 49, 49, 55, 55, 57, 65, 66, 68, 74, 84, 97, 105, 111, 114, 144, 155, 162, 163, 166, 168, 172, 178, 178, 178, 199, 207, 209, 212, 214, 269, 275, 285], "q = (1/2, 1/2, 0)": [44, 49, 52, 54, 58, 64, 64, 71, 73, 82, 83, 88, 91, 97, 98, 118, 123, 126, 140, 153, 154, 172, 174, 175, 178, 179, 181, 192, 194, 196, 199, 205, 206, 268, 277, 277], "q = (1/2, 1/2, 1/2)": [48, 51, 51, 58, 62, 64, 67, 71, 74, 78, 81, 89, 91, 95, 96, 117, 121, 126, 141, 154, 154, 171, 175, 175, 178, 179, 181, 192, 194, 194, 198, 205, 206, 268, 277, 277]}, "dispersion_cm-1": {"(ζ, 0, 0)": {"ζ = 0": [0, 0, 0, 41, 42, 42, 52, 53, 57, 65, 67, 70, 77, 92, 93, 110, 116, 116, 148, 154, 161, 165, 167, 170, 172, 176, 177, 179, 203, 208, 210, 213, 216, 269, 277, 285], "ζ = 1/2*": [13, 19, 25, 33, 40, 49, 55, 55, 57, 65, 65, 69, 75, 90, 92, 109, 112, 119, 148, 154, 160, 164, 167, 169, 172, 177, 177, 182, 204, 208, 209, 212, 215, 269, 278, 284], "ζ = 1": [18, 26, 30, 36, 45, 48, 55, 56, 59, 64, 64, 68, 72, 88, 89, 109, 110, 121, 148, 154, 159, 163, 166, 168, 172, 178, 178, 184, 205, 207, 208, 213, 213, 269, 278, 283]}, "(0, ζ, 0)": {"ζ = 0": [0, 0, 0, 41, 42, 42, 52, 53, 57, 65, 67, 70, 77, 92, 93, 110, 116, 116, 143, 154, 161, 165, 167, 170, 172, 177, 179, 197, 200, 206, 210, 213, 216, 269, 277, 285], "ζ = 1/2*": [49, 50, 51, 54, 56, 61, 67, 71, 73, 81, 83, 88, 91, 97, 98, 118, 122, 127, 140, 153, 154, 172, 175, 176, 177, 180, 181, 193, 193, 197, 199, 205, 206, 268, 277, 277], "ζ = 1": [18, 26, 30, 36, 45, 48, 55, 56, 59, 64, 64, 68, 72, 88, 89, 109, 110, 121, 148, 154, 159, 163, 166, 168, 172, 178, 178, 184, 205, 207, 208, 213, 213, 269, 278, 283]}, "(0, 0, ζ)": {"ζ = 0": [0, 0, 0, 41, 42, 42, 52, 53, 57, 65, 67, 70, 77, 92, 93, 110, 116, 116, 149, 154, 164, 165, 167, 170, 172, 176, 177, 179, 202, 210, 210, 213, 217, 269, 277, 285], "ζ = 1/4*": [9, 12, 27, 31, 38, 46, 54, 56, 58, 65, 68, 70, 74, 91, 92, 109, 112, 119, 149, 155, 161, 165, 167, 170, 172, 176, 177, 182, 202, 209, 210, 213, 217, 269, 278, 284], "ζ = 1/2": [11, 20, 26, 32, 42, 44, 55, 58, 61, 65, 66, 70, 72, 90, 91, 109, 110, 121, 149, 156, 159, 165, 167, 170, 172, 176, 177, 185, 202, 208, 210, 212, 217, 269, 279, 283]}}, "density_of_states": {"bin_width_cm-1": 20, "percent_of_modes": [1, 4, 13, 12, 11, 7, 2, 7, 14, 11, 9, 0, 0, 7, 2]}, "mean_frequency_cm-1": 135, "mean_frequency_by_element_cm-1": {"Ga": 162, "Te": 107}, "debye_temperature_of_the_mean_frequency_K": 258, "widest_gap_cm-1": 50, "branch_groups": [{"branches": 18, "range_cm-1": [0, 127], "kinetic_energy_percent": {"Te": 70, "Ga": 30}}, {"branches": 15, "range_cm-1": [139, 217], "kinetic_energy_percent": {"Ga": 65, "Te": 35}}, {"branches": 3, "range_cm-1": [267, 285], "kinetic_energy_percent": {"Ga": 95}}], "zero_point_energy_meV_per_atom": 25.0, "vibrational_free_energy_meV_per_atom": {"50 K": 24, "100 K": 18, "200 K": -8, "298 K": -45, "600 K": -201, "1000 K": -468}, "vibrational_entropy_J_per_K_mol_atoms": {"50 K": 6.9, "100 K": 16.8, "200 K": 31.1, "298 K": 40.5, "600 K": 57.5, "1000 K": 70.2}, "isochoric_heat_capacity_J_per_K_mol_atoms": {"50 K": 10.4, "100 K": 18.0, "200 K": 22.7, "298 K": 23.9, "600 K": 24.7, "1000 K": 24.8}, "isochoric_specific_heat_at_298_K_J_per_g_K": 0.242, "mean_on_site_force_constant_N_per_m": {"Ga": 131, "Te": 108}, "rms_displacement_along_one_axis_at_298_K_Å": {"Ga": 0.123, "Te": 0.12}, "rms_displacement_along_one_axis_at_0_K_Å": {"Ga": 0.047, "Te": 0.041}, "rms_displacement_by_axis_at_298_K_Å": {"Ga": {"a": 0.132, "b": 0.117, "c": 0.127}, "Te": {"a": 0.13, "b": 0.109, "c": 0.122}}}, "measured": ["The measured heat capacity is 24.48 J/(K·mol of atoms), at 298.15 K, by adiabatic calorimetry (Tyurin et al., Inorganic Materials, 2006).", "The measured standard entropy is 40.65 J/(K·mol of atoms), at 298.15 K, by adiabatic calorimetry (Tyurin et al., Inorganic Materials, 2006).", "The measured highest Raman-active phonon that isn't an LO mode is 284 cm⁻¹, at room temperature, by Raman spectroscopy, on a single crystal (Hoang et al., Scientific Reports, 2021).", "A measured heat capacity is at constant pressure, and so tends to lie above one at constant volume. It also includes any share of the spins and of the conduction electrons.", "A measured entropy includes any share of the spins and of the conduction electrons, and what expansion adds, which a value at a fixed volume leaves out.", "A measured frequency includes anharmonicity, which a harmonic one leaves out, and a mode that the measurement doesn't see can lie higher.", "Measured: Debye temperature 158 K (monoclinic).", "Measured: heat capacity 48.96 J/(mol K) (298.15 K, adiabatic calorimetry).", "Measured: heat capacity 49.4 J/(mol K) (298 K).", "Measured: highest zone-centre phonon 283.8 cm⁻¹ (monoclinic, angle-resolved polarized Raman).", "Measured: highest zone-centre phonon 284 cm⁻¹ (Raman scattering).", "Measured: standard entropy 85.35 J/(mol K) (298 K).", "Measured: standard entropy 85.4 J/(mol K), or 42.7 J/(K·mol of atoms) (298 K, calorimetry).", "Measured: standard entropy 85.4 J/(mol K) (298 K, calorimetry)."], "ground_state": {"method": "r²SCAN+rVV10", "program": "dft", "energy_above_hull_meV_per_atom": 0, "magnetic_order": "none"}, "notes_on_the_results": {"notes": ["The optical frequencies at Γ are without the shift of the longitudinal modes, which takes none above the highest.", "The zone's boundary is listed only where a wave doubles the cell. The softest mode there has 70% of its kinetic energy on Te and 30% on Ga.", "The displacements are rough, since they rest on long waves that slide layers, chains or molecules past one another."]}, "run_times": {"this_property": ["r²SCAN+rVV10 single point (12 atoms, 80 k-points): 25 s on 4 vCPUs (AMD EPYC).", "r²SCAN+rVV10 single point, 96 runs: from 9 s (12 atoms, 80 k-points) to 43 s (24 atoms, 40 k-points) on 16 vCPUs (AMD EPYC), summing to 44 min.", "r²SCAN DFPT permittivity and Born charges with their ground state (12 atoms, 60 k-points, further k-points of its own for the field's response): 92 s on 16 vCPUs (AMD EPYC).", "phonopy, phonon spectrum and thermal properties from given force constants (12 atoms): 4 s on 4 vCPUs (AMD EPYC).", "phonopy, phonon density of states from given force constants (12 atoms): 2 s on 4 vCPUs (Intel Xeon).", "phonopy, phonon dispersion from given force constants (12 atoms): 2 s on 4 vCPUs (Intel Xeon).", "Together these used 12 vCPU-hours."]}}